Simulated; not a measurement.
{"formula": "Zr2ZnGa9", "space_group": "P4/mmm", "property": "electric field gradients and quadrupole couplings", "method": {"name": "r²SCAN", "program": "dft", "known_error": "In our tests on 74 crystals, 83 quadrupole couplings of various elements lay typically 10% from the measured ones, and within 25% four times in five, though small ones can be far off."}, "notes": ["The gradients are for atoms at rest. Vzz is the tensor's principal value of largest size. A coupling is the size of eQVzz/h, for the isotope's tabulated quadrupole moment Q (Stone, IAEA, INDC(NDS)-0833, 2021). A site's number counts its element's sites in the structure's order."], "caution": "Some of these results are doubtful; see the notes after them.", "values": {"sites": {"Zr": {"Vzz_1e21_V_per_m2": null}, "Zn": {"Vzz_1e21_V_per_m2": 1.54, "asymmetry": 0.0, "isotope": "67Zn", "quadrupole_coupling_size_MHz": 4.56, "highest_NQR_line_MHz": 1.37}, "Ga1": {"Vzz_1e21_V_per_m2": -0.72, "asymmetry": 0.0, "Vzz_axis": "along c", "isotope": "69Ga", "quadrupole_coupling_size_MHz": 2.99, "highest_NQR_line_MHz": 1.5}, "Ga2": {"Vzz_1e21_V_per_m2": 8.39, "asymmetry": 0.18, "Vzz_axis": "at right angles to c", "isotope": "69Ga", "quadrupole_coupling_size_MHz": 34.7, "highest_NQR_line_MHz": 17.4}, "Ga3": {"Vzz_1e21_V_per_m2": 9.17, "asymmetry": 0.0, "Vzz_axis": "along c", "isotope": "69Ga", "quadrupole_coupling_size_MHz": 37.9, "highest_NQR_line_MHz": 19.0}, "Ga4": {"Vzz_1e21_V_per_m2": 4.01, "asymmetry": 0.11, "Vzz_axis": "at right angles to c", "isotope": "69Ga", "quadrupole_coupling_size_MHz": 16.6, "highest_NQR_line_MHz": 8.3}}}, "structure": {"cell": {"a": 4.039, "c": 12.569}, "sites": [["Zr", "2g", 0, 0, 0.3398], ["Zn", "1a", 0, 0, 0], ["Ga", "1c", 0.5, 0.5, 0], ["Ga", "2e", 0, 0.5, 0.5], ["Ga", "2h", 0.5, 0.5, 0.3328], ["Ga", "4i", 0, 0.5, 0.162]], "relaxed_in": "r²SCAN", "starting_structure": "a calculated one from the Alexandria database"}, "ground_state": {"method": "r²SCAN", "program": "dft", "energy_above_hull_meV_per_atom": 114, "magnetic_order": "none"}, "notes_on_the_results": {"notes": ["In 10²¹ V/m², Vzz comes out as +0.39 (asymmetry 0.00) at Zr. That isn't given as a value, since it changes much with the k-points.", "At Ga1, a coarser mesh of k-points changes the gradient by 16%.", "By Löwdin's projections, Ga2's p orbital along the axis of Vzz holds 0.59 electrons, and the two across it 0.76 each on average; Ga3's p orbital along the axis of Vzz holds 0.56 electrons, and the two across it 0.75 each on average; Ga4's p orbital along the axis of Vzz holds 0.59 electrons, and the two across it 0.74 each on average. These counts move charge from anions to cations, so they compare only between sites with like neighbours, and to about 0.03 electron. In our tests an imbalance of under 0.2 electron followed the gradient poorly.", "At Zn, a coarser mesh of k-points may change the gradient by up to a quarter, or by 0.04 × 10²¹ V/m² where it is small."]}, "run_times": {"this_property": ["r²SCAN single point with electric field gradients (12 atoms, 968 k-points): 12 s on 16 vCPUs (AMD EPYC).", "r²SCAN single point with electric field gradients (12 atoms, 432 k-points): 23 s on 4 vCPUs (AMD EPYC).", "r²SCAN single point (12 atoms, 432 k-points): 29 s on 4 vCPUs (AMD EPYC).", "Together these used 6.7 vCPU-minutes."]}}